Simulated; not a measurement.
{"material": "Mo₂B on AlN(0001)", "family": "contacts to nitride semiconductors", "design": {"semiconductor": "AlN", "face": "(0001)", "contact": "Mo2B"}, "name": "Mo₂B on AlN(0001)", "semiconductor": "AlN", "semiconductor_face": "(0001)", "contact": "Mo2B", "contact_structure": "relaxed from COD 1511240", "contact_space_group": "I4/mcm", "spin": "none, so any magnetic order is left out", "terminating_element": null, "segregated_element": null, "method": "Periodic cells of alternating semiconductor and contact, each with two interfaces and its own orientation of the contact, which takes the strain. The learned potential PET-MAD chose each cell's endings and arrangement. Our DFT code then relaxed all but the semiconductor's middle in r²SCAN (PAW, 480 eV). A barrier joins r²SCAN's Fermi level to the bulk's HSE06 band edges through the electrostatic potential in that middle, with spin–orbit coupling in the valence edge. It is the named face's, and the interface energy is the mean of that face's and the opposite one's. The interface energy is against the bulk semiconductor and the strained contact, whose strain energy is the learned potential's, at the chemical potentials given, which are in the middle of any range that is left free, and against the pure element for any added atoms. That with no reservoir has each cell at the potentials that favour it least, of those that the two crystals allow. A relaxation has settled once its forces are under 0.12 eV/Å and the next step promises under 0.03 eV, or once they are under 0.35 eV/Å and two steps have gained under 0.03 eV.", "check_against_measurements": {"summary": "This method failed its comparison with measurements on such contacts. Against published electron barriers of 13 contacts on GaN and AlN, it was 1.16 eV off (root mean square), though studies of n-type and p-type layers differ by more than that among themselves. Within one study, the difference between two contacts was 1.00 eV off, which is worse than the 0.42 eV of predicting none. AlGaN₂, BN, most compounds and interface energies are unchecked. That comparison came before the search was made to favour stoichiometric faces, and a rerun of most of its cases was still worse than predicting none. The calculated gaps of GaN and AlN are 3.15 and 5.61 eV, against a measured 3.43 (Liu et al., MRS Proceedings) and 6.02 (Physical Review B 82, 075208, 2010). So these values are this method's, and aren't known to be a real contact's.", "properties": {}}, "notes": ["on this polar face the barrier is rough, as the potential's slope in the semiconductor's middle is followed in a straight line to the face", "every interface is clean and at 0 K; the search lets the outer 3 to 4 Å of each crystal mix, which for a reactive metal can take up most or all of the contact, as that may be only 11 Å thick", "the search is short and can miss the lowest arrangement, and the barriers have no image lowering or band bending", "the k-mesh is shifted to leave out the zone's centre, so states at a band's very edge aren't sampled; a negative barrier means that the Fermi level lies in the band, and its size is rough", "VASP supplied the band edges' small steps from the k-mesh to the true extrema, and the spin–orbit shift", "in choosing the cells, any more or less N than a stoichiometric face has was priced at whichever end of the semiconductor's range of chemical potentials favours it least", "the search could add or remove outer atoms, so the element that meets the contact needn't be the one that usually ends this face"], "electron_barrier_eV": 2.61, "hole_barrier_eV": 3.0, "hse06_band_gap_eV": 5.61, "interface_energy_J_per_m2": 3.01, "interface_energy_with_no_reservoir_J_per_m2": 3.15, "values_are": "means over the cells", "cells_without_a_result": 0, "barrier_standard_error_eV": 0.14, "barrier_standard_error_is": "from the 0.27 eV by which such a contact's cells usually scatter", "chemical_potentials_against_the_elements_eV": {"Al": -1.63, "N": -1.63, "Mo": -0.25, "B": -0.49}, "cells": [{"contact_face": "(101)", "contact_strains_percent": [-0.7, -2.9], "area_angstrom2": 58.5, "formula": "Al63B26Mo48N63", "electron_barrier_eV": 2.64, "hole_barrier_eV": 2.96, "interface_energy_J_per_m2": 2.86, "rough_electron_barrier_at_the_opposite_face_eV": 2.33, "k_mesh": [6, 4, 1], "largest_force_eV_per_angstrom": 0.099, "relaxation_settled": true, "thickest_mixed_layer_angstrom": 0.0, "contact_atoms": 74, "contact_atoms_over_3.6_angstrom_from_the_semiconductors": 54, "structure_from_the_learned_potential": {"lattice_angstrom": [[0.0, 5.38, 0.0], [-10.871, -2.69, 0.0], [2.236, 0.597, 37.821]], "species": ["Mo", "Mo", "Mo", "B", "B", "B", "Mo", "Mo", "Mo", "B", "B", "Mo", "Mo", "Mo", "Mo", "Mo", "Mo", "B", "B", "N", "N", "N", "N", "N", "N", "N", "Al", "Al", "Al", "Al", "Al", "Al", "Al", "N", "N", "N", "N", "N", "N", "N", "Al", "Al", "Al", "Al", "Al", "Al", "Al", "N", "N", "N", "N", "N", "N", "N", "Al", "Al", "Al", "Al", "Al", "Al", "Al", "N", "N", "N", "N", "N", "N", "N", "Al", "Al", "Al", "Al", "Al", "Al", "Al", "N", "N", "N", "N", "N", "N", "N", "Al", "Al", "Al", "Al", "Al", "Al", "Al", "N", "N", "N", "N", "N", "N", "N", "Al", "Al", "Al", "Al", "Al", "Al", "Al", "N", "N", "N", "N", "N", "N", "N", "Al", "Al", "Al", "Al", "Al", "Al", "Al", "N", "N", "N", "N", "N", "N", "N", "Al", "Al", "Al", "Al", "Al", "Al", "Al", "N", "N", "N", "N", "N", "N", "N", "Al", "Al", "Al", "Al", "Al", "Al", "Al", "B", "Mo", "Mo", "Mo", "B", "B", "B", "Mo", "Mo", "Mo", "Mo", "Mo", "Mo", "B", "B", "B", "Mo", "Mo", "Mo", "Mo", "Mo", "Mo", "B", "B", "B", "Mo", "Mo", "Mo", "Mo", "Mo", "Mo", "B", "B", "B", "Mo", "Mo", "Mo", "Mo", "Mo", "Mo", "B", "B", "B", "Mo", "Mo", "Mo", "Mo", "Mo", "Mo", "B", "B", "B", "Mo", "Mo", "Mo"], "cartesian_positions_angstrom": [[-5.389, -0.377, -14.577], [-1.801, 2.269, -14.556], [-9.081, 2.288, -14.492], [-7.499, -1.317, -14.161], [-0.292, 4.072, -14.101], [-3.877, 1.366, -14.058], [-2.527, -0.517, -14.018], [-6.138, 2.173, -13.987], [-9.761, -0.441, -13.892], [-6.195, -1.358, -12.787], [-2.563, 1.281, -12.645], [-7.495, 0.387, -12.613], [-4.006, 3.108, -12.582], [-0.312, 0.342, -12.465], [-8.137, 3.118, -12.178], [-1.166, 3.086, -12.14], [-4.745, 0.454, -12.042], [-9.676, -0.416, -11.717], [-2.598, -0.34, -11.725], [-4.614, 2.653, -10.378], [-6.19, 0.062, -10.335], [-3.145, -0.019, -10.306], [-9.333, -0.036, -10.294], [-0.024, 5.364, -10.26], [-7.798, 2.695, -10.204], [-1.519, 2.699, -10.093], [-6.198, 1.831, -9.71], [-9.366, 1.786, -9.672], [-3.087, 1.815, -9.682], [-4.69, -0.979, -9.671], [-7.721, -0.871, -9.663], [-0.021, 1.736, -9.612], [-1.536, 4.483, -9.61], [-6.203, 1.807, -7.816], [-4.665, -0.907, -7.809], [-9.327, 1.776, -7.793], [-7.753, -0.877, -7.801], [-3.118, 1.778, -7.792], [-10.853, -0.911, -7.74], [-1.566, 4.497, -7.746], [-7.764, 2.69, -7.194], [-6.204, 0.016, -7.179], [-1.558, 2.682, -7.173], [-4.658, 2.683, -7.167], [-3.118, 0.001, -7.155], [-9.313, -0.003, -7.149], [-10.87, 2.68, -7.141], [-9.311, -0.0, -5.272], [-6.21, 0.003, -5.293], [-7.763, 2.691, -5.298], [-3.115, -0.001, -5.275], [-4.661, 2.691, -5.284], [0.003, -0.007, -5.264], [-1.556, 2.684, -5.282], [-0.0, 1.792, -4.671], [-7.76, -0.898, -4.674], [-9.312, 1.793, -4.668], [-4.663, -0.897, -4.67], [-6.213, 1.794, -4.675], [-1.557, 4.478, -4.672], [-3.108, 1.793, -4.67], [0.0, 1.793, -2.781], [-7.765, -0.897, -2.781], [-9.318, 1.793, -2.781], [-4.659, -0.897, -2.781], [-6.212, 1.793, -2.781], [-1.553, 4.483, -2.781], [-3.106, 1.793, -2.781], [-9.318, 0.0, -2.193], [-6.212, 0.0, -2.193], [-7.765, 2.69, -2.193], [-3.106, 0.0, -2.193], [-4.659, 2.69, -2.193], [0.0, 0.0, -2.193], [-1.553, 2.69, -2.193], [-9.318, 0.0, -0.294], [-6.212, 0.0, -0.294], [-7.765, 2.69, -0.294], [-3.106, 0.0, -0.294], [-4.659, 2.69, -0.294], [0.0, 0.0, -0.294], [-1.553, 2.69, -0.294], [0.0, 1.793, 0.294], [-7.765, -0.897, 0.294], [-9.318, 1.793, 0.294], [-4.659, -0.897, 0.294], [-6.212, 1.793, 0.294], [-1.553, 4.483, 0.294], [-3.106, 1.793, 0.294], [0.0, 1.793, 2.193], [-7.765, -0.897, 2.193], [-9.318, 1.793, 2.193], [-4.659, -0.897, 2.193], [-6.212, 1.793, 2.193], [-1.553, 4.483, 2.193], [-3.106, 1.793, 2.193], [-9.318, 0.0, 2.781], [-6.212, 0.0, 2.781], [-7.765, 2.69, 2.781], [-3.106, 0.0, 2.781], [-4.659, 2.69, 2.781], [0.0, 0.0, 2.781], [-1.553, 2.69, 2.781], [-9.311, 0.001, 4.7], [-6.219, 0.001, 4.689], [-7.769, 2.693, 4.694], [-3.106, -0.004, 4.692], [-4.666, 2.688, 4.697], [0.005, 0.002, 4.697], [-1.546, 2.689, 4.673], [0.0, 1.8, 5.26], [-7.761, -0.899, 5.278], [-9.313, 1.794, 5.274], [-4.669, -0.892, 5.258], [-6.226, 1.79, 5.267], [-1.547, 4.473, 5.252], [-3.096, 1.8, 5.241], [-3.083, 1.81, 7.141], [-1.545, 4.463, 7.164], [-4.67, -0.886, 7.175], [-0.003, 1.805, 7.178], [-6.241, 1.785, 7.191], [-9.31, 1.792, 7.205], [-7.754, -0.9, 7.214], [-4.66, 2.674, 7.678], [-3.093, 0.016, 7.673], [-0.009, 0.01, 7.71], [-9.316, -0.011, 7.75], [-6.208, 0.007, 7.783], [-7.772, 2.697, 7.79], [-1.548, 2.688, 7.772], [-4.663, 2.644, 9.549], [-3.078, 0.03, 9.553], [-0.031, 0.019, 9.604], [-9.307, -0.029, 9.681], [-6.184, -0.001, 9.776], [-7.807, 2.7, 9.778], [-1.539, 2.68, 9.79], [-4.562, -0.972, 10.11], [-9.423, 1.75, 10.175], [-1.566, 4.552, 10.217], [-3.173, 1.761, 10.271], [-6.188, 1.836, 10.328], [-10.819, -0.958, 10.36], [-7.752, -0.867, 10.397], [-3.814, 3.693, 12.111], [-1.671, 2.853, 12.298], [-5.222, 0.117, 12.438], [-8.731, 2.838, 12.441], [-3.737, 1.964, 12.636], [-0.06, 4.577, 12.694], [-7.316, -0.754, 12.769], [-9.529, 0.088, 12.74], [-2.339, 0.097, 12.833], [-5.899, 2.819, 12.945], [-10.98, -1.652, 14.061], [-7.402, 1.048, 14.199], [-3.719, 3.75, 14.3], [-2.343, 1.903, 14.286], [-9.634, 1.876, 14.251], [-5.996, -0.768, 14.37], [-0.797, 3.64, 14.716], [-4.422, 0.984, 14.783], [-8.071, -1.729, 14.777], [-9.392, 0.201, 15.917], [-2.118, 0.181, 15.926], [-5.762, 2.891, 15.97], [-7.82, 1.926, 16.432], [-0.566, 1.919, 16.383], [-4.18, -0.757, 16.478], [-10.061, 2.782, 16.49], [-2.784, 2.76, 16.557], [-6.427, 0.096, 16.544], [-0.664, 3.759, 17.829], [-4.299, 1.073, 17.863], [-7.928, -1.622, 17.851], [-10.153, -0.767, 17.913], [-2.907, 4.618, 17.926], [-6.537, 1.928, 17.957], [-1.326, 0.959, 18.416], [-4.961, 3.651, 18.446], [-8.587, 0.958, 18.421], [-9.906, 2.896, 19.596], [-2.657, 2.897, 19.593], [-6.294, 0.209, 19.619], [-8.341, -0.76, 20.097], [-1.085, 4.618, 20.086], [-4.711, 1.93, 20.106], [-10.568, 0.098, 20.172], [-3.321, 0.096, 20.18], [-6.952, 2.794, 20.203], [-1.193, 1.08, 21.486], [-4.822, 3.776, 21.497], [-8.44, 1.072, 21.501], [-10.676, 1.921, 21.591], [-3.447, 1.934, 21.574], [-7.047, -0.765, 21.661], [-1.862, 3.652, 22.069], [-5.495, 0.991, 22.099], [-9.114, -1.711, 22.087]]}, "structure_relaxed_in_r2scan": {"lattice_angstrom": [[0.0, 5.38, 0.0], [-10.871, -2.69, 0.0], [2.258, 0.615, 37.883]], "species": ["Mo", "Mo", "Mo", "B", "B", "B", "Mo", "Mo", "Mo", "B", "B", "Mo", "Mo", "Mo", "Mo", "Mo", "Mo", "B", "B", "N", "N", "N", "N", "N", "N", "N", "Al", "Al", "Al", "Al", "Al", "Al", "Al", "N", "N", "N", "N", "N", "N", "N", "Al", "Al", "Al", "Al", "Al", "Al", "Al", "N", "N", "N", "N", "N", "N", "N", "Al", "Al", "Al", "Al", "Al", "Al", "Al", "N", "N", "N", "N", "N", "N", "N", "Al", "Al", "Al", "Al", "Al", "Al", "Al", "N", "N", "N", "N", "N", "N", "N", "Al", "Al", "Al", "Al", "Al", "Al", "Al", "N", "N", "N", "N", "N", "N", "N", "Al", "Al", "Al", "Al", "Al", "Al", "Al", "N", "N", "N", "N", "N", "N", "N", "Al", "Al", "Al", "Al", "Al", "Al", "Al", "N", "N", "N", "N", "N", "N", "N", "Al", "Al", "Al", "Al", "Al", "Al", "Al", "N", "N", "N", "N", "N", "N", "N", "Al", "Al", "Al", "Al", "Al", "Al", "Al", "B", "Mo", "Mo", "Mo", "B", "B", "B", "Mo", "Mo", "Mo", "Mo", "Mo", "Mo", "B", "B", "B", "Mo", "Mo", "Mo", "Mo", "Mo", "Mo", "B", "B", "B", "Mo", "Mo", "Mo", "Mo", "Mo", "Mo", "B", "B", "B", "Mo", "Mo", "Mo", "Mo", "Mo", "Mo", "B", "B", "B", "Mo", "Mo", "Mo", "Mo", "Mo", "Mo", "B", "B", "B", "Mo", "Mo", "Mo"], "cartesian_positions_angstrom": [[-5.405, -0.45, -14.609], [-1.851, 2.194, -14.566], [-9.131, 2.213, -14.483], [-7.544, -1.396, -14.222], [-0.368, 3.989, -14.141], [-3.906, 1.298, -14.101], [-2.578, -0.572, -14.021], [-6.141, 2.128, -14.018], [-9.797, -0.481, -13.771], [-6.189, -1.413, -12.778], [-2.589, 1.22, -12.639], [-7.505, 0.327, -12.712], [-4.06, 3.04, -12.597], [-0.312, 0.185, -12.482], [-8.114, 3.01, -12.227], [-1.241, 3.032, -12.182], [-4.811, 0.388, -12.086], [-9.594, -0.181, -11.647], [-2.666, -0.431, -11.719], [-4.621, 2.659, -10.322], [-6.166, 0.056, -10.306], [-3.137, -0.041, -10.286], [-9.349, -0.009, -10.203], [-0.019, 5.39, -10.217], [-7.807, 2.696, -10.197], [-1.511, 2.699, -10.092], [-6.2, 1.831, -9.713], [-9.366, 1.817, -9.643], [-3.084, 1.808, -9.709], [-4.682, -0.981, -9.654], [-7.716, -0.863, -9.693], [-0.021, 1.75, -9.594], [-1.525, 4.483, -9.619], [-6.208, 1.807, -7.792], [-4.66, -0.905, -7.773], [-9.327, 1.787, -7.747], [-7.753, -0.876, -7.79], [-3.114, 1.774, -7.78], [-10.858, -0.908, -7.707], [-1.563, 4.494, -7.726], [-7.762, 2.698, -7.196], [-6.207, 0.016, -7.186], [-1.561, 2.681, -7.179], [-4.656, 2.679, -7.178], [-3.114, 0.002, -7.159], [-9.31, -0.0, -7.155], [-10.873, 2.683, -7.138], [-9.309, -0.0, -5.262], [-6.21, 0.005, -5.283], [-7.763, 2.695, -5.287], [-3.112, -0.0, -5.265], [-4.659, 2.69, -5.277], [0.0, -0.006, -5.249], [-1.559, 2.686, -5.272], [-0.001, 1.794, -4.682], [-7.76, -0.897, -4.68], [-9.312, 1.794, -4.678], [-4.662, -0.897, -4.68], [-6.213, 1.796, -4.685], [-1.557, 4.478, -4.678], [-3.108, 1.793, -4.678], [0.0, 1.793, -2.781], [-7.765, -0.897, -2.781], [-9.318, 1.793, -2.781], [-4.659, -0.897, -2.781], [-6.212, 1.793, -2.781], [-1.553, 4.483, -2.781], [-3.106, 1.793, -2.781], [-9.318, 0.0, -2.193], [-6.212, 0.0, -2.193], [-7.765, 2.69, -2.193], [-3.106, 0.0, -2.193], [-4.659, 2.69, -2.193], [0.0, 0.0, -2.193], [-1.553, 2.69, -2.193], [-9.318, 0.0, -0.294], [-6.212, 0.0, -0.294], [-7.765, 2.69, -0.294], [-3.106, 0.0, -0.294], [-4.659, 2.69, -0.294], [0.0, 0.0, -0.294], [-1.553, 2.69, -0.294], [0.0, 1.793, 0.294], [-7.765, -0.897, 0.294], [-9.318, 1.793, 0.294], [-4.659, -0.897, 0.294], [-6.212, 1.793, 0.294], [-1.553, 4.483, 0.294], [-3.106, 1.793, 0.294], [0.0, 1.793, 2.193], [-7.765, -0.897, 2.193], [-9.318, 1.793, 2.193], [-4.659, -0.897, 2.193], [-6.212, 1.793, 2.193], [-1.553, 4.483, 2.193], [-3.106, 1.793, 2.193], [-9.318, 0.0, 2.781], [-6.212, 0.0, 2.781], [-7.765, 2.69, 2.781], [-3.106, 0.0, 2.781], [-4.659, 2.69, 2.781], [0.0, 0.0, 2.781], [-1.553, 2.69, 2.781], [-9.316, 0.001, 4.688], [-6.217, 0.001, 4.676], [-7.766, 2.691, 4.676], [-3.105, -0.001, 4.685], [-4.663, 2.688, 4.686], [-0.002, 0.002, 4.684], [-1.55, 2.691, 4.665], [-0.008, 1.798, 5.271], [-7.761, -0.901, 5.277], [-9.315, 1.799, 5.273], [-4.668, -0.892, 5.268], [-6.223, 1.79, 5.274], [-1.55, 4.473, 5.272], [-3.095, 1.801, 5.261], [-3.08, 1.81, 7.152], [-1.549, 4.463, 7.174], [-4.675, -0.888, 7.165], [-0.015, 1.803, 7.169], [-6.234, 1.788, 7.176], [-9.315, 1.805, 7.173], [-7.758, -0.904, 7.181], [-4.658, 2.676, 7.715], [-3.103, 0.013, 7.709], [-0.008, 0.012, 7.746], [-9.32, -0.002, 7.731], [-6.221, 0.006, 7.796], [-7.772, 2.694, 7.804], [-1.545, 2.687, 7.83], [-4.657, 2.644, 9.57], [-3.114, 0.024, 9.568], [-0.022, 0.014, 9.626], [-9.306, -0.007, 9.599], [-6.214, -0.002, 9.732], [-7.798, 2.691, 9.755], [-1.526, 2.688, 9.823], [-4.605, -0.967, 10.156], [-9.406, 1.738, 10.202], [-1.581, 4.577, 10.257], [-3.167, 1.754, 10.326], [-6.192, 1.826, 10.354], [-10.758, -0.948, 10.39], [-7.788, -0.862, 10.367], [-3.768, 3.708, 12.148], [-1.629, 2.858, 12.359], [-5.182, 0.132, 12.552], [-8.731, 2.889, 12.49], [-3.686, 1.958, 12.66], [-0.014, 4.549, 12.784], [-7.242, -0.786, 12.784], [-9.49, 0.045, 12.833], [-2.262, 0.067, 12.912], [-5.846, 2.776, 12.993], [-10.95, -1.678, 14.12], [-7.338, 1.01, 14.214], [-3.671, 3.689, 14.359], [-2.297, 1.874, 14.347], [-9.593, 1.835, 14.307], [-5.944, -0.807, 14.444], [-0.776, 3.617, 14.769], [-4.365, 0.962, 14.815], [-8.025, -1.76, 14.802], [-9.373, 0.148, 15.969], [-2.108, 0.147, 16.006], [-5.755, 2.835, 16.018], [-7.813, 1.884, 16.458], [-0.549, 1.883, 16.416], [-4.18, -0.801, 16.498], [-10.039, 2.743, 16.549], [-2.783, 2.728, 16.641], [-6.417, 0.066, 16.588], [-0.62, 3.7, 17.862], [-4.276, 1.002, 17.908], [-7.887, -1.682, 17.895], [-10.089, -0.816, 17.991], [-2.856, 4.575, 18.013], [-6.485, 1.881, 18.029], [-1.276, 0.935, 18.452], [-4.938, 3.625, 18.486], [-8.552, 0.932, 18.46], [-9.902, 2.82, 19.666], [-2.669, 2.832, 19.657], [-6.308, 0.136, 19.683], [-8.375, -0.803, 20.104], [-1.11, 4.571, 20.083], [-4.741, 1.878, 20.122], [-10.57, 0.073, 20.233], [-3.322, 0.072, 20.236], [-6.966, 2.762, 20.265], [-1.161, 1.006, 21.515], [-4.809, 3.713, 21.518], [-8.4, 0.993, 21.567], [-10.618, 1.879, 21.68], [-3.42, 1.883, 21.638], [-6.994, -0.806, 21.778], [-1.833, 3.608, 22.089], [-5.494, 0.967, 22.142], [-9.079, -1.734, 22.133]]}}, {"contact_face": "(301)", "contact_strains_percent": [1.6, -2.9], "area_angstrom2": 41.8, "formula": "Al45B15Mo27N45", "electron_barrier_eV": 2.67, "hole_barrier_eV": 2.93, "interface_energy_J_per_m2": 3.19, "rough_electron_barrier_at_the_opposite_face_eV": 1.78, "k_mesh": [6, 4, 1], "largest_force_eV_per_angstrom": 0.068, "relaxation_settled": true, "thickest_mixed_layer_angstrom": 0.0, "contact_atoms": 42, "contact_atoms_over_3.6_angstrom_from_the_semiconductors": 26, "structure_from_the_learned_potential": {"lattice_angstrom": [[0.0, 5.38, 0.0], [-7.765, -2.69, 0.0], [0.96, 1.096, 34.792]], "species": ["Mo", "Mo", "B", "Mo", "Mo", "B", "Mo", "Mo", "B", "Mo", "Mo", "B", "B", "N", "N", "N", "N", "N", "Al", "Al", "Al", "Al", "Al", "N", "N", "N", "N", "N", "Al", "Al", "Al", "Al", "Al", "N", "N", "N", "N", "N", "Al", "Al", "Al", "Al", "Al", "N", "N", "N", "N", "N", "Al", "Al", "Al", "Al", "Al", "N", "N", "N", "N", "N", "Al", "Al", "Al", "Al", "Al", "N", "N", "N", "N", "N", "Al", "Al", "Al", "Al", "Al", "N", "N", "N", "N", "N", "Al", "Al", "Al", "Al", "Al", "N", "N", "N", "N", "N", "Al", "Al", "Al", "Al", "Al", "N", "N", "N", "N", "N", "Al", "Al", "Al", "Al", "Al", "Mo", "B", "Mo", "B", "Mo", "Mo", "Mo", "B", "Mo", "Mo", "B", "Mo", "Mo", "B", "Mo", "Mo", "B", "Mo", "Mo", "B", "Mo", "Mo", "B", "Mo", "Mo", "B", "Mo", "Mo", "B"], "cartesian_positions_angstrom": [[-3.748, 3.744, -14.579], [-1.093, 2.88, -14.421], [-7.257, 1.988, -14.099], [-5.997, 0.162, -13.754], [-3.392, 1.11, -13.664], [-1.972, 4.666, -13.099], [-5.535, 2.835, -12.706], [-0.368, 0.93, -12.748], [-4.365, -0.66, -12.542], [-2.906, 2.997, -12.0], [-0.106, 3.693, -11.931], [-6.206, -0.597, -11.753], [-3.026, -0.009, -11.71], [-4.585, 2.677, -10.387], [-6.274, -0.035, -10.332], [-0.057, 5.336, -10.316], [-1.548, 2.747, -10.249], [-3.054, 0.032, -10.196], [-6.173, 1.827, -9.76], [-4.645, -0.909, -9.723], [-0.055, 1.721, -9.679], [-3.091, 1.794, -9.585], [-1.548, 4.499, -9.553], [-6.199, 1.794, -7.862], [-4.663, -0.895, -7.836], [-0.006, 1.781, -7.807], [-3.105, 1.795, -7.75], [-1.555, 4.484, -7.714], [-6.214, 0.003, -7.201], [-4.67, 2.698, -7.175], [-7.747, 2.685, -7.162], [-3.122, -0.006, -7.139], [-1.544, 2.682, -7.135], [-6.212, 0.004, -5.308], [-3.115, -0.003, -5.27], [-4.665, 2.693, -5.293], [0.01, -0.001, -5.283], [-1.55, 2.682, -5.266], [0.007, 1.792, -4.667], [-4.667, -0.896, -4.666], [-6.21, 1.791, -4.667], [-1.551, 4.483, -4.668], [-3.11, 1.794, -4.666], [0.0, 1.793, -2.781], [-4.659, -0.897, -2.781], [-6.212, 1.793, -2.781], [-1.553, 4.483, -2.781], [-3.106, 1.793, -2.781], [-6.212, 0.0, -2.193], [-3.106, 0.0, -2.193], [-4.659, 2.69, -2.193], [0.0, 0.0, -2.193], [-1.553, 2.69, -2.193], [-6.212, 0.0, -0.294], [-3.106, 0.0, -0.294], [-4.659, 2.69, -0.294], [0.0, 0.0, -0.294], [-1.553, 2.69, -0.294], [0.0, 1.793, 0.294], [-4.659, -0.897, 0.294], [-6.212, 1.793, 0.294], [-1.553, 4.483, 0.294], [-3.106, 1.793, 0.294], [0.0, 1.793, 2.193], [-4.659, -0.897, 2.193], [-6.212, 1.793, 2.193], [-1.553, 4.483, 2.193], [-3.106, 1.793, 2.193], [-6.212, 0.0, 2.781], [-3.106, 0.0, 2.781], [-4.659, 2.69, 2.781], [0.0, 0.0, 2.781], [-1.553, 2.69, 2.781], [-6.214, -0.005, 4.688], [-3.101, 0.001, 4.698], [-4.65, 2.689, 4.69], [-0.01, 0.001, 4.685], [-1.556, 2.694, 4.694], [-0.007, 1.792, 5.262], [-4.655, -0.896, 5.258], [-6.217, 1.798, 5.237], [-1.551, 4.481, 5.279], [-3.1, 1.792, 5.273], [-6.225, 1.807, 7.123], [-4.65, -0.893, 7.175], [-0.012, 1.797, 7.176], [-3.097, 1.787, 7.211], [-1.546, 4.475, 7.221], [-6.218, 0.026, 7.692], [-4.684, 2.68, 7.71], [-7.745, -2.679, 7.754], [-3.103, -0.01, 7.752], [-1.545, 2.683, 7.784], [-6.209, 0.059, 9.568], [-4.718, 2.664, 9.604], [-7.724, -2.66, 9.681], [-3.11, -0.015, 9.735], [-1.549, 2.677, 9.775], [-4.735, -0.923, 10.142], [-3.195, 1.804, 10.216], [-1.489, 4.537, 10.277], [-7.656, -0.865, 10.301], [-6.222, 1.78, 10.384], [-1.66, 2.753, 12.233], [-7.204, 0.373, 12.261], [-3.266, -0.368, 12.344], [-3.66, 1.853, 12.384], [-5.743, -1.366, 12.69], [-0.343, 4.972, 13.261], [-5.544, 1.419, 13.364], [-3.733, 3.096, 13.608], [-2.546, 1.237, 14.34], [-7.73, -0.434, 14.289], [-6.482, 3.084, 14.759], [-2.151, 4.032, 15.028], [-4.798, -0.573, 15.015], [-0.542, 0.389, 15.444], [-4.476, 2.236, 15.875], [-7.012, 1.268, 16.042], [-3.182, 0.383, 16.448], [-6.686, -1.321, 16.873], [-1.532, 2.127, 16.801], [-5.037, 0.397, 17.159], [-1.222, 4.913, 17.619], [-3.733, 3.933, 17.728], [-7.698, 0.393, 18.219], [-3.428, 1.363, 18.55], [-6.057, 2.122, 18.51], [-1.772, 3.081, 18.938], [-5.726, -0.491, 19.322], [-0.493, 1.235, 19.511], [-4.374, 3.104, 19.907]]}, "structure_relaxed_in_r2scan": {"lattice_angstrom": [[0.0, 5.38, 0.0], [-7.765, -2.69, 0.0], [1.141, 0.932, 34.881]], "species": ["Mo", "Mo", "B", "Mo", "Mo", "B", "Mo", "Mo", "B", "Mo", "Mo", "B", "B", "N", "N", "N", "N", "N", "Al", "Al", "Al", "Al", "Al", "N", "N", "N", "N", "N", "Al", "Al", "Al", "Al", "Al", "N", "N", "N", "N", "N", "Al", "Al", "Al", "Al", "Al", "N", "N", "N", "N", "N", "Al", "Al", "Al", "Al", "Al", "N", "N", "N", "N", "N", "Al", "Al", "Al", "Al", "Al", "N", "N", "N", "N", "N", "Al", "Al", "Al", "Al", "Al", "N", "N", "N", "N", "N", "Al", "Al", "Al", "Al", "Al", "N", "N", "N", "N", "N", "Al", "Al", "Al", "Al", "Al", "N", "N", "N", "N", "N", "Al", "Al", "Al", "Al", "Al", "Mo", "B", "Mo", "B", "Mo", "Mo", "Mo", "B", "Mo", "Mo", "B", "Mo", "Mo", "B", "Mo", "Mo", "B", "Mo", "Mo", "B", "Mo", "Mo", "B", "Mo", "Mo", "B", "Mo", "Mo", "B"], "cartesian_positions_angstrom": [[-3.87, 3.836, -14.585], [-1.238, 3.02, -14.508], [-7.379, 2.126, -14.176], [-6.111, 0.284, -13.752], [-3.497, 1.207, -13.641], [-2.076, 4.77, -13.151], [-5.684, 2.954, -12.787], [-0.459, 1.084, -12.8], [-4.469, -0.556, -12.53], [-3.033, 3.075, -12.023], [-0.318, 3.828, -12.087], [-6.292, -0.441, -11.721], [-3.09, 0.045, -11.708], [-4.604, 2.688, -10.331], [-6.234, -0.057, -10.242], [-0.039, 5.322, -10.251], [-1.568, 2.755, -10.254], [-3.068, 0.042, -10.182], [-6.181, 1.808, -9.753], [-4.644, -0.919, -9.694], [-0.056, 1.737, -9.706], [-3.098, 1.809, -9.605], [-1.549, 4.501, -9.568], [-6.201, 1.79, -7.818], [-4.656, -0.897, -7.784], [-0.013, 1.79, -7.788], [-3.103, 1.798, -7.732], [-1.561, 4.485, -7.703], [-6.217, 0.001, -7.203], [-4.669, 2.692, -7.177], [-7.749, 2.69, -7.183], [-3.119, 0.0, -7.144], [-1.545, 2.685, -7.148], [-6.214, 0.003, -5.293], [-3.114, 0.001, -5.259], [-4.663, 2.692, -5.279], [0.008, 0.001, -5.28], [-1.552, 2.686, -5.259], [0.004, 1.792, -4.679], [-4.667, -0.896, -4.677], [-6.212, 1.792, -4.68], [-1.55, 4.485, -4.681], [-3.11, 1.796, -4.674], [0.0, 1.793, -2.781], [-4.659, -0.897, -2.781], [-6.212, 1.793, -2.781], [-1.553, 4.483, -2.781], [-3.106, 1.793, -2.781], [-6.212, 0.0, -2.193], [-3.106, 0.0, -2.193], [-4.659, 2.69, -2.193], [0.0, 0.0, -2.193], [-1.553, 2.69, -2.193], [-6.212, 0.0, -0.294], [-3.106, 0.0, -0.294], [-4.659, 2.69, -0.294], [0.0, 0.0, -0.294], [-1.553, 2.69, -0.294], [0.0, 1.793, 0.294], [-4.659, -0.897, 0.294], [-6.212, 1.793, 0.294], [-1.553, 4.483, 0.294], [-3.106, 1.793, 0.294], [0.0, 1.793, 2.193], [-4.659, -0.897, 2.193], [-6.212, 1.793, 2.193], [-1.553, 4.483, 2.193], [-3.106, 1.793, 2.193], [-6.212, 0.0, 2.781], [-3.106, 0.0, 2.781], [-4.659, 2.69, 2.781], [0.0, 0.0, 2.781], [-1.553, 2.69, 2.781], [-6.216, -0.004, 4.675], [-3.099, 0.002, 4.683], [-4.652, 2.688, 4.676], [-0.011, 0.003, 4.674], [-1.555, 2.694, 4.68], [-0.01, 1.792, 5.278], [-4.655, -0.894, 5.262], [-6.219, 1.799, 5.247], [-1.552, 4.478, 5.293], [-3.098, 1.793, 5.284], [-6.225, 1.809, 7.119], [-4.656, -0.891, 7.151], [-0.014, 1.794, 7.177], [-3.096, 1.791, 7.195], [-1.55, 4.471, 7.21], [-6.217, 0.027, 7.713], [-4.682, 2.687, 7.727], [-7.75, -2.686, 7.786], [-3.11, -0.01, 7.774], [-1.546, 2.683, 7.826], [-6.205, 0.066, 9.567], [-4.705, 2.681, 9.593], [-7.738, -2.668, 9.685], [-3.123, -0.006, 9.693], [-1.548, 2.678, 9.782], [-4.731, -0.914, 10.199], [-3.201, 1.8, 10.233], [-1.519, 4.555, 10.327], [-7.643, -0.879, 10.312], [-6.211, 1.791, 10.385], [-1.619, 2.684, 12.231], [-7.204, 0.375, 12.312], [-3.239, -0.422, 12.535], [-3.681, 1.89, 12.403], [-5.729, -1.417, 12.71], [-0.339, 4.936, 13.347], [-5.53, 1.352, 13.381], [-3.788, 3.057, 13.71], [-2.539, 1.255, 14.356], [-7.711, -0.488, 14.333], [-6.445, 3.048, 14.784], [-2.144, 3.998, 15.042], [-4.772, -0.585, 15.102], [-0.56, 0.369, 15.523], [-4.466, 2.212, 15.955], [-6.986, 1.251, 16.066], [-3.142, 0.356, 16.488], [-6.652, -1.368, 16.902], [-1.507, 2.102, 16.866], [-5.013, 0.368, 17.218], [-1.178, 4.87, 17.673], [-3.703, 3.922, 17.79], [-7.621, 0.358, 18.225], [-3.378, 1.334, 18.608], [-6.01, 2.095, 18.575], [-1.741, 3.042, 18.981], [-5.678, -0.517, 19.379], [-0.441, 1.236, 19.572], [-4.343, 3.06, 19.967]]}}, {"contact_face": "(110)", "contact_strains_percent": [3.0, -1.9], "area_angstrom2": 75.2, "formula": "Al81B33Mo61N81", "electron_barrier_eV": 2.81, "hole_barrier_eV": 2.8, "interface_energy_J_per_m2": 3.04, "rough_electron_barrier_at_the_opposite_face_eV": 2.25, "k_mesh": [4, 4, 1], "largest_force_eV_per_angstrom": 0.062, "relaxation_settled": true, "thickest_mixed_layer_angstrom": 0.0, "contact_atoms": 94, "contact_atoms_over_3.6_angstrom_from_the_semiconductors": 68, "structure_from_the_learned_potential": {"lattice_angstrom": [[9.318, 0.0, 0.0], [-4.659, 8.069, 0.0], [3.171, -0.132, 38.119]], "species": ["Mo", "Mo", "Mo", "Mo", "B", "B", "B", "B", "B", "B", "B", "B", "Mo", "Mo", "Mo", "Mo", "Mo", "Mo", "Mo", "Mo", "Mo", "Mo", "Mo", "Mo", "N", "N", "N", "N", "N", "N", "N", "N", "N", "Al", "Al", "Al", "Al", "Al", "Al", "Al", "Al", "Al", "N", "N", "N", "N", "N", "N", "N", "N", "N", "Al", "Al", "Al", "Al", "Al", "Al", "Al", "Al", "Al", "N", "N", "N", "N", "N", "N", "N", "N", "N", "Al", "Al", "Al", "Al", "Al", "Al", "Al", "Al", "Al", "N", "N", "N", "N", "N", "N", "N", "N", "N", "Al", "Al", "Al", "Al", "Al", "Al", "Al", "Al", "Al", "N", "N", "N", "N", "N", "N", "N", "N", "N", "Al", "Al", "Al", "Al", "Al", "Al", "Al", "Al", "Al", "N", "N", "N", "N", "N", "N", "N", "N", "N", "Al", "Al", "Al", "Al", "Al", "Al", "Al", "Al", "Al", "N", "N", "N", "N", "N", "N", "N", "N", "N", "Al", "Al", "Al", "Al", "Al", "Al", "Al", "Al", "Al", "N", "N", "N", "N", "N", "N", "N", "N", "N", "Al", "Al", "Al", "Al", "Al", "Al", "Al", "Al", "Al", "N", "N", "N", "N", "N", "N", "N", "N", "N", "Al", "Al", "Al", "Al", "Al", "Al", "Al", "Al", "Al", "Mo", "B", "B", "B", "B", "B", "B", "B", "B", "B", "Mo", "Mo", "Mo", "Mo", "Mo", "Mo", "Mo", "Mo", "Mo", "Mo", "Mo", "Mo", "Mo", "Mo", "Mo", "Mo", "B", "B", "B", "B", "B", "B", "B", "B", "Mo", "Mo", "Mo", "Mo", "Mo", "Mo", "Mo", "Mo", "Mo", "Mo", "Mo", "Mo", "Mo", "Mo", "Mo", "Mo", "B", "B", "B", "B", "B", "B", "B", "B", "Mo", "Mo", "Mo", "Mo", "Mo", "Mo", "Mo", "Mo", "Mo", "Mo", "Mo", "Mo"], "cartesian_positions_angstrom": [[3.104, 4.064, -14.685], [0.847, 0.057, -14.666], [5.362, 0.054, -14.667], [-1.554, 4.078, -14.651], [4.542, 6.038, -14.086], [1.668, 6.036, -14.083], [-0.571, 1.968, -14.031], [6.776, 1.968, -14.032], [-0.212, 6.023, -14.043], [-2.896, 6.024, -14.042], [2.14, 1.996, -14.022], [4.07, 1.996, -14.02], [3.104, 7.951, -13.427], [0.754, 3.954, -13.382], [5.455, 3.956, -13.382], [-1.553, 8.024, -13.198], [3.108, 5.439, -12.341], [0.749, 1.347, -12.185], [5.462, 1.343, -12.181], [-1.55, 5.384, -12.178], [3.107, 2.745, -12.107], [5.381, 6.691, -12.105], [0.83, 6.694, -12.105], [7.764, 2.659, -12.058], [-0.048, 5.464, -10.37], [-3.057, 5.466, -10.37], [1.61, 2.597, -10.363], [4.604, 2.599, -10.363], [0.102, 0.002, -10.369], [6.113, 0.004, -10.369], [3.106, 5.351, -10.234], [-1.551, 8.057, -10.12], [-1.551, 2.699, -10.039], [3.106, 7.209, -9.821], [4.701, 4.452, -9.8], [1.511, 4.451, -9.8], [6.181, 1.777, -9.617], [0.033, 1.776, -9.618], [-1.553, 4.524, -9.616], [3.107, 1.71, -9.564], [-3.044, 7.206, -9.562], [-0.059, 7.205, -9.562], [3.106, 7.199, -7.888], [4.686, 4.466, -7.874], [1.526, 4.466, -7.874], [6.192, 1.781, -7.764], [0.019, 1.781, -7.765], [-1.553, 4.509, -7.763], [3.106, 1.802, -7.714], [-3.117, 7.166, -7.715], [0.012, 7.166, -7.714], [3.105, 5.378, -7.28], [-1.553, 2.691, -7.183], [4.64, 8.06, -7.156], [1.571, 8.06, -7.156], [1.552, 2.705, -7.153], [4.659, 2.706, -7.153], [6.196, 5.37, -7.152], [0.015, 5.369, -7.152], [3.106, -0.002, -7.122], [-0.011, -0.003, -5.277], [-1.553, 2.689, -5.295], [-3.112, 5.372, -5.274], [3.106, -0.002, -5.253], [1.55, 2.697, -5.275], [0.006, 5.372, -5.274], [6.222, -0.003, -5.277], [4.662, 2.697, -5.275], [3.106, 5.379, -5.35], [3.106, 7.161, -4.675], [6.215, 1.794, -4.673], [4.649, 4.487, -4.675], [-3.111, 7.17, -4.669], [-0.004, 1.794, -4.673], [-1.553, 4.479, -4.672], [0.005, 7.17, -4.669], [3.106, 1.797, -4.669], [1.562, 4.487, -4.675], [3.106, 7.173, -2.781], [6.212, 1.793, -2.781], [4.659, 4.483, -2.781], [-3.106, 7.173, -2.781], [0.0, 1.793, -2.781], [-1.553, 4.483, -2.781], [0.0, 7.173, -2.781], [3.106, 1.793, -2.781], [1.553, 4.483, -2.781], [0.0, 0.0, -2.193], [-1.553, 2.69, -2.193], [-3.106, 5.38, -2.193], [3.106, 0.0, -2.193], [1.553, 2.69, -2.193], [0.0, 5.38, -2.193], [6.212, 0.0, -2.193], [4.659, 2.69, -2.193], [3.106, 5.38, -2.193], [0.0, 0.0, -0.294], [-1.553, 2.69, -0.294], [-3.106, 5.38, -0.294], [3.106, 0.0, -0.294], [1.553, 2.69, -0.294], [0.0, 5.38, -0.294], [6.212, 0.0, -0.294], [4.659, 2.69, -0.294], [3.106, 5.38, -0.294], [3.106, 7.173, 0.294], [6.212, 1.793, 0.294], [4.659, 4.483, 0.294], [-3.106, 7.173, 0.294], [0.0, 1.793, 0.294], [-1.553, 4.483, 0.294], [0.0, 7.173, 0.294], [3.106, 1.793, 0.294], [1.553, 4.483, 0.294], [3.106, 7.173, 2.193], [6.212, 1.793, 2.193], [4.659, 4.483, 2.193], [-3.106, 7.173, 2.193], [0.0, 1.793, 2.193], [-1.553, 4.483, 2.193], [0.0, 7.173, 2.193], [3.106, 1.793, 2.193], [1.553, 4.483, 2.193], [0.0, 0.0, 2.781], [-1.553, 2.69, 2.781], [-3.106, 5.38, 2.781], [3.106, 0.0, 2.781], [1.553, 2.69, 2.781], [0.0, 5.38, 2.781], [6.212, 0.0, 2.781], [4.659, 2.69, 2.781], [3.106, 5.38, 2.781], [-0.005, 0.001, 4.689], [-1.552, 2.687, 4.684], [-3.107, 5.381, 4.677], [3.109, -0.001, 4.688], [1.554, 2.691, 4.686], [0.004, 5.386, 4.689], [6.212, -0.003, 4.697], [4.66, 2.683, 4.685], [3.101, 5.385, 4.687], [3.105, 7.175, 5.28], [6.215, 1.79, 5.268], [4.655, 4.481, 5.243], [-3.107, 7.176, 5.254], [0.002, 1.794, 5.266], [-1.552, 4.484, 5.246], [0.0, 7.176, 5.279], [3.103, 1.791, 5.267], [1.553, 4.483, 5.267], [4.653, 4.476, 7.134], [-1.553, 4.486, 7.142], [-3.108, 7.177, 7.156], [3.101, 1.789, 7.18], [0.006, 1.798, 7.177], [1.552, 4.487, 7.182], [6.222, 1.79, 7.189], [3.106, 7.176, 7.217], [0.002, 7.181, 7.217], [6.202, 5.375, 7.698], [4.657, 2.695, 7.726], [-1.54, 2.708, 7.738], [3.12, 5.36, 7.742], [-0.013, 5.366, 7.74], [0.018, 0.01, 7.757], [1.554, 2.695, 7.762], [-1.574, 8.07, 7.761], [6.214, 0.011, 7.782], [6.181, 5.363, 9.582], [4.65, 2.695, 9.629], [-1.519, 2.739, 9.653], [1.56, 2.705, 9.687], [3.142, 5.338, 9.673], [-0.037, 5.347, 9.668], [0.039, 0.015, 9.69], [-1.609, 8.064, 9.707], [6.218, 0.011, 9.766], [3.198, 7.106, 10.205], [-0.091, 7.109, 10.229], [3.108, 1.806, 10.269], [6.234, 1.925, 10.259], [1.55, 4.512, 10.27], [0.008, 1.821, 10.32], [-1.624, 4.518, 10.297], [4.689, 4.454, 10.323], [-3.132, 7.087, 10.334], [1.576, 8.053, 12.036], [-2.141, 5.866, 12.43], [5.452, 6.049, 12.425], [3.966, 3.408, 12.474], [2.478, 6.035, 12.455], [0.744, 5.94, 12.455], [3.068, 1.903, 12.52], [7.672, 1.807, 12.502], [4.84, 1.845, 12.525], [0.108, 1.873, 12.526], [6.169, 3.861, 12.867], [4.075, 7.799, 12.887], [-0.854, 7.804, 12.902], [1.705, 3.86, 12.934], [3.937, 5.192, 14.075], [-0.702, 5.22, 14.166], [1.596, 1.198, 14.199], [6.277, 1.22, 14.342], [-0.737, 2.546, 14.404], [-3.042, 6.55, 14.43], [1.611, 6.594, 14.476], [3.953, 2.476, 14.526], [3.964, 7.927, 15.537], [6.275, 3.931, 15.55], [1.609, 3.914, 15.552], [-0.739, 7.92, 15.562], [5.334, 1.851, 16.324], [3.02, 5.856, 16.214], [0.646, 1.836, 16.245], [-1.655, 5.854, 16.238], [2.524, 1.822, 16.268], [0.218, 5.864, 16.244], [7.26, 1.86, 16.3], [4.88, 5.852, 16.215], [3.941, 3.806, 16.902], [1.619, 7.839, 16.909], [-0.713, 3.808, 16.906], [-3.051, 7.832, 16.904], [1.609, 2.508, 18.278], [-0.716, 6.544, 18.274], [6.279, 2.518, 18.298], [3.944, 6.541, 18.26], [3.942, 1.2, 18.15], [1.618, 5.24, 18.13], [8.607, 1.194, 18.154], [6.274, 5.238, 18.139], [-3.044, 7.973, 19.553], [-0.71, 3.94, 19.543], [1.616, 7.98, 19.55], [3.942, 3.939, 19.542], [7.649, 1.859, 20.183], [5.317, 5.896, 20.176], [2.984, 1.86, 20.177], [0.668, 5.9, 20.171], [4.9, 1.859, 20.181], [2.567, 5.901, 20.171], [0.246, 1.861, 20.181], [-2.09, 5.896, 20.18], [6.274, 3.811, 20.79], [3.942, 7.85, 20.803], [1.617, 3.82, 20.797], [-0.71, 7.852, 20.803], [3.938, 2.535, 22.208], [1.617, 6.577, 22.214], [-0.706, 2.535, 22.209], [-3.044, 6.561, 22.227], [6.276, 1.208, 22.09], [3.939, 5.237, 22.05], [1.617, 1.199, 22.064], [-0.705, 5.238, 22.051]]}, "structure_relaxed_in_r2scan": {"lattice_angstrom": [[9.318, 0.0, 0.0], [-4.659, 8.069, 0.0], [3.227, -0.186, 38.122]], "species": ["Mo", "Mo", "Mo", "Mo", "B", "B", "B", "B", "B", "B", "B", "B", "Mo", "Mo", "Mo", "Mo", "Mo", "Mo", "Mo", "Mo", "Mo", "Mo", "Mo", "Mo", "N", "N", "N", "N", "N", "N", "N", "N", "N", "Al", "Al", "Al", "Al", "Al", "Al", "Al", "Al", "Al", "N", "N", "N", "N", "N", "N", "N", "N", "N", "Al", "Al", "Al", "Al", "Al", "Al", "Al", "Al", "Al", "N", "N", "N", "N", "N", "N", "N", "N", "N", "Al", "Al", "Al", "Al", "Al", "Al", "Al", "Al", "Al", "N", "N", "N", "N", "N", "N", "N", "N", "N", "Al", "Al", "Al", "Al", "Al", "Al", "Al", "Al", "Al", "N", "N", "N", "N", "N", "N", "N", "N", "N", "Al", "Al", "Al", "Al", "Al", "Al", "Al", "Al", "Al", "N", "N", "N", "N", "N", "N", "N", "N", "N", "Al", "Al", "Al", "Al", "Al", "Al", "Al", "Al", "Al", "N", "N", "N", "N", "N", "N", "N", "N", "N", "Al", "Al", "Al", "Al", "Al", "Al", "Al", "Al", "Al", "N", "N", "N", "N", "N", "N", "N", "N", "N", "Al", "Al", "Al", "Al", "Al", "Al", "Al", "Al", "Al", "N", "N", "N", "N", "N", "N", "N", "N", "N", "Al", "Al", "Al", "Al", "Al", "Al", "Al", "Al", "Al", "Mo", "B", "B", "B", "B", "B", "B", "B", "B", "B", "Mo", "Mo", "Mo", "Mo", "Mo", "Mo", "Mo", "Mo", "Mo", "Mo", "Mo", "Mo", "Mo", "Mo", "Mo", "Mo", "B", "B", "B", "B", "B", "B", "B", "B", "Mo", "Mo", "Mo", "Mo", "Mo", "Mo", "Mo", "Mo", "Mo", "Mo", "Mo", "Mo", "Mo", "Mo", "Mo", "Mo", "B", "B", "B", "B", "B", "B", "B", "B", "Mo", "Mo", "Mo", "Mo", "Mo", "Mo", "Mo", "Mo", "Mo", "Mo", "Mo", "Mo"], "cartesian_positions_angstrom": [[3.103, 4.073, -14.68], [0.83, 0.054, -14.664], [5.385, 0.053, -14.666], [-1.551, 4.057, -14.672], [4.522, 6.041, -14.1], [1.694, 6.038, -14.102], [-0.55, 1.968, -14.074], [6.758, 1.967, -14.064], [-0.234, 6.027, -14.056], [-2.875, 6.019, -14.057], [2.13, 1.988, -14.032], [4.074, 1.988, -14.032], [3.106, 8.002, -13.376], [0.751, 3.969, -13.387], [5.457, 3.968, -13.39], [-1.55, 7.989, -13.198], [3.109, 5.466, -12.325], [0.739, 1.342, -12.196], [5.472, 1.345, -12.193], [-1.547, 5.444, -12.157], [3.094, 2.711, -12.125], [5.38, 6.692, -12.127], [0.832, 6.695, -12.122], [7.763, 2.656, -12.104], [-0.045, 5.46, -10.327], [-3.06, 5.46, -10.328], [1.607, 2.61, -10.331], [4.605, 2.609, -10.332], [0.105, 0.003, -10.348], [6.107, 0.003, -10.346], [3.104, 5.349, -10.215], [-1.552, 8.063, -10.038], [-1.554, 2.709, -10.055], [3.107, 7.213, -9.826], [4.702, 4.45, -9.796], [1.51, 4.45, -9.79], [6.185, 1.786, -9.63], [0.025, 1.787, -9.633], [-1.554, 4.52, -9.612], [3.107, 1.726, -9.555], [-3.049, 7.203, -9.553], [-0.056, 7.202, -9.55], [3.106, 7.197, -7.859], [4.683, 4.47, -7.839], [1.529, 4.469, -7.837], [6.195, 1.783, -7.75], [0.017, 1.783, -7.752], [-1.553, 4.506, -7.737], [3.106, 1.812, -7.686], [-3.126, 7.162, -7.687], [0.021, 7.162, -7.685], [3.106, 5.379, -7.278], [-1.553, 2.69, -7.189], [4.638, 8.062, -7.16], [1.574, 8.061, -7.159], [1.551, 2.707, -7.154], [4.661, 2.708, -7.155], [6.195, 5.369, -7.15], [0.017, 5.369, -7.149], [3.106, -0.001, -7.146], [-0.011, -0.0, -5.266], [-1.553, 2.69, -5.285], [-3.111, 5.372, -5.26], [3.106, -0.001, -5.252], [1.548, 2.697, -5.263], [0.005, 5.372, -5.26], [6.223, -0.0, -5.266], [4.664, 2.698, -5.263], [3.106, 5.38, -5.332], [3.106, 7.163, -4.68], [6.216, 1.795, -4.678], [4.65, 4.488, -4.68], [-3.109, 7.172, -4.68], [-0.004, 1.795, -4.678], [-1.553, 4.479, -4.678], [0.004, 7.172, -4.679], [3.106, 1.796, -4.68], [1.562, 4.488, -4.68], [3.106, 7.173, -2.781], [6.212, 1.793, -2.781], [4.659, 4.483, -2.781], [-3.106, 7.173, -2.781], [0.0, 1.793, -2.781], [-1.553, 4.483, -2.781], [0.0, 7.173, -2.781], [3.106, 1.793, -2.781], [1.553, 4.483, -2.781], [0.0, 0.0, -2.193], [-1.553, 2.69, -2.193], [-3.106, 5.38, -2.193], [3.106, 0.0, -2.193], [1.553, 2.69, -2.193], [0.0, 5.38, -2.193], [6.212, 0.0, -2.193], [4.659, 2.69, -2.193], [3.106, 5.38, -2.193], [0.0, 0.0, -0.294], [-1.553, 2.69, -0.294], [-3.106, 5.38, -0.294], [3.106, 0.0, -0.294], [1.553, 2.69, -0.294], [0.0, 5.38, -0.294], [6.212, 0.0, -0.294], [4.659, 2.69, -0.294], [3.106, 5.38, -0.294], [3.106, 7.173, 0.294], [6.212, 1.793, 0.294], [4.659, 4.483, 0.294], [-3.106, 7.173, 0.294], [0.0, 1.793, 0.294], [-1.553, 4.483, 0.294], [0.0, 7.173, 0.294], [3.106, 1.793, 0.294], [1.553, 4.483, 0.294], [3.106, 7.173, 2.193], [6.212, 1.793, 2.193], [4.659, 4.483, 2.193], [-3.106, 7.173, 2.193], [0.0, 1.793, 2.193], [-1.553, 4.483, 2.193], [0.0, 7.173, 2.193], [3.106, 1.793, 2.193], [1.553, 4.483, 2.193], [0.0, 0.0, 2.781], [-1.553, 2.69, 2.781], [-3.106, 5.38, 2.781], [3.106, 0.0, 2.781], [1.553, 2.69, 2.781], [0.0, 5.38, 2.781], [6.212, 0.0, 2.781], [4.659, 2.69, 2.781], [3.106, 5.38, 2.781], [-0.01, 0.004, 4.682], [-1.559, 2.697, 4.676], [-3.114, 5.386, 4.67], [3.106, 0.0, 4.681], [1.548, 2.697, 4.675], [-0.006, 5.388, 4.682], [6.208, 0.001, 4.686], [4.657, 2.69, 4.678], [3.097, 5.387, 4.681], [3.098, 7.176, 5.287], [6.211, 1.794, 5.273], [4.652, 4.488, 5.26], [-3.112, 7.177, 5.266], [-0.006, 1.802, 5.266], [-1.564, 4.493, 5.266], [-0.002, 7.178, 5.289], [3.098, 1.796, 5.264], [1.543, 4.49, 5.275], [4.645, 4.486, 7.146], [-1.578, 4.503, 7.155], [-3.116, 7.182, 7.158], [3.093, 1.797, 7.154], [-0.008, 1.812, 7.156], [1.534, 4.494, 7.175], [6.216, 1.794, 7.175], [3.095, 7.176, 7.206], [-0.0, 7.182, 7.209], [6.182, 5.39, 7.763], [4.649, 2.695, 7.73], [-1.553, 2.72, 7.757], [3.1, 5.361, 7.768], [-0.031, 5.37, 7.779], [0.004, 0.026, 7.751], [1.545, 2.699, 7.762], [-1.575, 8.082, 7.762], [6.209, 0.019, 7.796], [6.136, 5.406, 9.651], [4.65, 2.678, 9.601], [-1.54, 2.752, 9.643], [1.556, 2.699, 9.651], [3.108, 5.333, 9.673], [-0.067, 5.354, 9.684], [0.012, 0.049, 9.642], [-1.585, 8.082, 9.664], [6.225, 0.018, 9.757], [3.199, 7.116, 10.189], [-0.072, 7.13, 10.233], [3.108, 1.814, 10.264], [6.228, 1.93, 10.277], [1.51, 4.493, 10.319], [-0.008, 1.846, 10.308], [-1.664, 4.522, 10.382], [4.656, 4.42, 10.33], [-3.139, 7.187, 10.306], [1.635, 8.038, 12.066], [-2.074, 5.762, 12.52], [6.248, 7.208, 12.489], [4.1, 3.448, 12.481], [2.636, 6.043, 12.507], [0.862, 5.903, 12.446], [3.127, 1.94, 12.518], [7.748, 1.792, 12.507], [4.875, 1.781, 12.506], [0.181, 2.035, 12.528], [6.317, 3.641, 12.893], [4.13, 7.859, 12.931], [-0.807, 7.782, 12.957], [1.738, 3.792, 12.976], [3.975, 5.155, 14.189], [-0.606, 5.156, 14.175], [1.669, 1.089, 14.151], [6.332, 1.163, 14.358], [-0.652, 2.477, 14.47], [-3.027, 6.377, 14.47], [1.678, 6.532, 14.492], [4.008, 2.434, 14.511], [4.002, 7.862, 15.607], [6.326, 3.831, 15.59], [1.666, 3.847, 15.596], [-0.67, 7.86, 15.618], [5.346, 1.772, 16.34], [3.049, 5.796, 16.265], [0.717, 1.761, 16.251], [-1.602, 5.778, 16.252], [2.605, 1.757, 16.258], [0.29, 5.79, 16.256], [7.312, 1.785, 16.323], [4.919, 5.781, 16.273], [3.99, 3.733, 16.934], [1.669, 7.789, 16.926], [-0.658, 3.741, 16.928], [-2.995, 7.774, 16.9], [1.667, 2.43, 18.288], [-0.662, 6.467, 18.29], [6.318, 2.448, 18.317], [3.999, 6.472, 18.302], [3.984, 1.138, 18.169], [1.67, 5.18, 18.15], [8.663, 1.147, 18.163], [6.325, 5.186, 18.145], [-2.989, 7.922, 19.562], [-0.662, 3.894, 19.566], [1.665, 7.928, 19.577], [3.995, 3.896, 19.577], [7.695, 1.804, 20.19], [5.371, 5.84, 20.194], [3.035, 1.808, 20.19], [0.709, 5.841, 20.182], [4.956, 1.797, 20.186], [2.621, 5.838, 20.175], [0.299, 1.806, 20.185], [-2.029, 5.837, 20.186], [6.334, 3.744, 20.785], [4.002, 7.787, 20.78], [1.664, 3.751, 20.779], [-0.669, 7.783, 20.784], [4.001, 2.485, 22.208], [1.671, 6.516, 22.212], [-0.657, 2.473, 22.212], [-2.984, 6.502, 22.231], [6.324, 1.152, 22.107], [3.986, 5.185, 22.052], [1.673, 1.147, 22.042], [-0.644, 5.182, 22.051]]}}, {"contact_face": "(110)", "contact_strains_percent": [4.9, -0.1], "area_angstrom2": 58.5, "formula": "Al63B26Mo47N63", "electron_barrier_eV": 2.29, "hole_barrier_eV": 3.31, "interface_energy_J_per_m2": 2.94, "rough_electron_barrier_at_the_opposite_face_eV": 2.38, "k_mesh": [4, 4, 1], "largest_force_eV_per_angstrom": 0.046, "relaxation_settled": true, "thickest_mixed_layer_angstrom": 0.0, "contact_atoms": 73, "contact_atoms_over_3.6_angstrom_from_the_semiconductors": 51, "structure_from_the_learned_potential": {"lattice_angstrom": [[-1.553, 8.069, 0.0], [-6.212, -5.38, 0.0], [-1.826, 1.417, 38.231]], "species": ["Mo", "Mo", "Mo", "B", "B", "B", "B", "B", "B", "Mo", "Mo", "Mo", "Mo", "Mo", "Mo", "Mo", "Mo", "Mo", "B", "N", "N", "N", "N", "N", "N", "N", "Al", "Al", "Al", "Al", "Al", "Al", "Al", "N", "N", "N", "N", "N", "N", "N", "Al", "Al", "Al", "Al", "Al", "Al", "Al", "N", "N", "N", "N", "N", "N", "N", "Al", "Al", "Al", "Al", "Al", "Al", "Al", "N", "N", "N", "N", "N", "N", "N", "Al", "Al", "Al", "Al", "Al", "Al", "Al", "N", "N", "N", "N", "N", "N", "N", "Al", "Al", "Al", "Al", "Al", "Al", "Al", "N", "N", "N", "N", "N", "N", "N", "Al", "Al", "Al", "Al", "Al", "Al", "Al", "N", "N", "N", "N", "N", "N", "N", "Al", "Al", "Al", "Al", "Al", "Al", "Al", "N", "N", "N", "N", "N", "N", "N", "Al", "Al", "Al", "Al", "Al", "Al", "Al", "N", "N", "N", "N", "N", "N", "N", "Al", "Al", "Al", "Al", "Al", "Al", "Al", "Mo", "Mo", "B", "B", "B", "B", "B", "B", "B", "Mo", "Mo", "Mo", "Mo", "Mo", "Mo", "Mo", "Mo", "Mo", "Mo", "Mo", "Mo", "B", "B", "B", "B", "B", "B", "Mo", "Mo", "Mo", "Mo", "Mo", "Mo", "Mo", "Mo", "Mo", "Mo", "Mo", "Mo", "B", "B", "B", "B", "B", "B", "Mo", "Mo", "Mo", "Mo", "Mo", "Mo", "Mo", "Mo", "Mo"], "cartesian_positions_angstrom": [[-5.897, -1.458, -14.762], [-4.316, 2.978, -14.706], [-1.253, -0.644, -14.681], [-6.761, 2.791, -14.175], [-6.432, -3.885, -14.163], [-3.657, -0.833, -14.138], [-4.907, 0.623, -14.132], [-2.11, 3.678, -14.059], [-3.351, 5.077, -14.032], [-2.66, 1.222, -13.468], [-4.218, -3.138, -13.47], [-7.328, 0.445, -13.399], [-5.303, 2.23, -12.435], [-0.692, 2.897, -12.412], [-2.385, -1.52, -12.225], [-4.873, -0.434, -12.182], [-0.079, 0.265, -12.181], [-3.165, 3.879, -12.032], [-4.777, -2.665, -11.441], [-4.614, 2.738, -10.426], [-3.151, -0.138, -10.404], [-3.152, 5.377, -10.365], [-1.59, 2.794, -10.369], [-6.083, 0.008, -10.234], [-0.018, 0.022, -10.147], [-4.662, -2.74, -9.992], [-3.096, 1.723, -9.846], [-1.485, 4.572, -9.732], [-6.182, 1.799, -9.698], [-1.565, -0.915, -9.66], [-6.295, -3.562, -9.612], [-4.638, 4.452, -9.594], [-4.638, -0.914, -9.505], [-3.104, 1.77, -7.904], [-1.555, 4.51, -7.83], [-6.198, 1.805, -7.806], [-1.564, -0.91, -7.792], [-6.247, -3.573, -7.749], [-4.642, 4.459, -7.744], [-4.645, -0.899, -7.676], [-1.584, 2.707, -7.196], [-0.001, -0.0, -7.182], [-4.639, 2.661, -7.176], [-6.218, 0.013, -7.161], [-3.099, 5.377, -7.155], [-3.089, 0.013, -7.152], [-4.664, -2.711, -7.136], [-4.659, -2.7, -5.262], [-6.22, 0.002, -5.278], [-3.096, 0.011, -5.274], [-4.65, 2.676, -5.289], [0.001, -0.005, -5.292], [-1.569, 2.697, -5.3], [-3.105, 5.38, -5.277], [-6.222, -3.588, -4.68], [-1.556, 4.484, -4.668], [-4.658, -0.896, -4.677], [-6.212, 1.793, -4.673], [-1.548, -0.896, -4.669], [-3.103, 1.795, -4.661], [-4.656, 4.475, -4.672], [-6.212, -3.586, -2.781], [-1.553, 4.483, -2.781], [-4.659, -0.897, -2.781], [-6.212, 1.793, -2.781], [-1.553, -0.897, -2.781], [-3.106, 1.793, -2.781], [-4.659, 4.483, -2.781], [-4.659, -2.69, -2.193], [-6.212, 0.0, -2.193], [-3.106, 0.0, -2.193], [-4.659, 2.69, -2.193], [0.0, 0.0, -2.193], [-1.553, 2.69, -2.193], [-3.106, 5.38, -2.193], [-4.659, -2.69, -0.294], [-6.212, 0.0, -0.294], [-3.106, 0.0, -0.294], [-4.659, 2.69, -0.294], [0.0, 0.0, -0.294], [-1.553, 2.69, -0.294], [-3.106, 5.38, -0.294], [-6.212, -3.586, 0.294], [-1.553, 4.483, 0.294], [-4.659, -0.897, 0.294], [-6.212, 1.793, 0.294], [-1.553, -0.897, 0.294], [-3.106, 1.793, 0.294], [-4.659, 4.483, 0.294], [-6.212, -3.586, 2.193], [-1.553, 4.483, 2.193], [-4.659, -0.897, 2.193], [-6.212, 1.793, 2.193], [-1.553, -0.897, 2.193], [-3.106, 1.793, 2.193], [-4.659, 4.483, 2.193], [-4.659, -2.69, 2.781], [-6.212, 0.0, 2.781], [-3.106, 0.0, 2.781], [-4.659, 2.69, 2.781], [0.0, 0.0, 2.781], [-1.553, 2.69, 2.781], [-3.106, 5.38, 2.781], [-4.653, -2.689, 4.69], [-6.212, 0.0, 4.691], [-3.108, 0.004, 4.69], [-4.658, 2.693, 4.691], [0.003, -0.002, 4.689], [-1.555, 2.689, 4.694], [-3.112, 5.377, 4.687], [-6.207, -3.586, 5.254], [-1.558, 4.487, 5.257], [-4.658, -0.897, 5.263], [-6.206, 1.794, 5.262], [-1.555, -0.898, 5.252], [-3.111, 1.794, 5.269], [-4.66, 4.481, 5.275], [-1.554, -0.898, 7.156], [-6.202, -3.585, 7.165], [-1.564, 4.494, 7.169], [-4.654, -0.896, 7.181], [-6.199, 1.794, 7.182], [-3.114, 1.797, 7.199], [-4.662, 4.478, 7.21], [-1.542, 2.698, 7.706], [-1.555, 8.064, 7.709], [-6.216, -0.003, 7.728], [-3.094, -0.007, 7.739], [-3.112, 5.394, 7.751], [-4.663, -2.682, 7.753], [-4.664, 2.689, 7.783], [-1.558, 8.056, 9.611], [-1.524, 2.689, 9.615], [-6.238, -0.008, 9.645], [-3.065, -0.015, 9.671], [-3.126, 5.414, 9.691], [-4.668, -2.66, 9.707], [-4.664, 2.684, 9.768], [-6.21, -3.639, 10.215], [-3.011, 1.769, 10.22], [-1.612, 4.478, 10.243], [-4.632, -0.822, 10.268], [-6.294, 1.753, 10.281], [-4.66, 4.555, 10.324], [-1.515, -0.876, 10.338], [-4.584, 2.578, 12.121], [-6.168, -1.796, 12.238], [-0.971, -0.514, 12.494], [-2.413, 3.35, 12.545], [-0.363, 1.186, 12.549], [-6.948, 2.458, 12.576], [-5.057, 0.264, 12.598], [-3.655, 4.596, 12.6], [-4.037, -1.151, 12.642], [-1.532, 5.509, 13.023], [-2.805, 0.817, 13.028], [-4.381, -3.469, 13.145], [-2.414, -1.777, 14.221], [-0.922, 2.696, 14.382], [-5.563, 1.763, 14.432], [-0.292, 0.062, 14.604], [-3.465, 3.562, 14.6], [-5.039, -0.85, 14.619], [-4.519, -3.591, 15.745], [-2.977, 0.86, 15.695], [-1.466, 5.36, 15.702], [-2.037, 2.97, 16.409], [-6.688, 2.072, 16.421], [-3.539, -1.5, 16.345], [-0.774, 1.535, 16.41], [-5.446, 0.626, 16.426], [-3.864, 5.146, 16.345], [-6.027, -1.746, 17.017], [-4.463, 2.732, 17.022], [-1.352, -0.845, 17.008], [-2.481, 4.46, 18.241], [-5.58, -4.507, 18.253], [-4.024, -0.028, 18.239], [-1.923, 1.801, 18.408], [-6.582, 0.904, 18.411], [-3.464, -2.674, 18.382], [-4.582, 2.636, 19.652], [-1.477, -0.947, 19.641], [-6.133, -1.85, 19.636], [-0.506, 1.152, 20.264], [-5.158, 0.26, 20.255], [-3.62, 4.753, 20.269], [-7.018, 2.399, 20.269], [-3.894, -1.197, 20.256], [-2.364, 3.299, 20.263], [-4.488, -3.56, 20.866], [-2.936, 0.918, 20.878], [-1.388, 5.409, 20.864], [-0.931, 2.666, 22.082], [-5.591, 1.756, 22.106], [-2.494, -1.829, 22.15], [-0.401, -0.01, 22.292], [-5.049, -0.913, 22.256], [-3.497, 3.568, 22.297]]}, "structure_relaxed_in_r2scan": {"lattice_angstrom": [[-1.553, 8.069, 0.0], [-6.212, -5.38, 0.0], [-1.881, 1.424, 38.219]], "species": ["Mo", "Mo", "Mo", "B", "B", "B", "B", "B", "B", "Mo", "Mo", "Mo", "Mo", "Mo", "Mo", "Mo", "Mo", "Mo", "B", "N", "N", "N", "N", "N", "N", "N", "Al", "Al", "Al", "Al", "Al", "Al", "Al", "N", "N", "N", "N", "N", "N", "N", "Al", "Al", "Al", "Al", "Al", "Al", "Al", "N", "N", "N", "N", "N", "N", "N", "Al", "Al", "Al", "Al", "Al", "Al", "Al", "N", "N", "N", "N", "N", "N", "N", "Al", "Al", "Al", "Al", "Al", "Al", "Al", "N", "N", "N", "N", "N", "N", "N", "Al", "Al", "Al", "Al", "Al", "Al", "Al", "N", "N", "N", "N", "N", "N", "N", "Al", "Al", "Al", "Al", "Al", "Al", "Al", "N", "N", "N", "N", "N", "N", "N", "Al", "Al", "Al", "Al", "Al", "Al", "Al", "N", "N", "N", "N", "N", "N", "N", "Al", "Al", "Al", "Al", "Al", "Al", "Al", "N", "N", "N", "N", "N", "N", "N", "Al", "Al", "Al", "Al", "Al", "Al", "Al", "Mo", "Mo", "B", "B", "B", "B", "B", "B", "B", "Mo", "Mo", "Mo", "Mo", "Mo", "Mo", "Mo", "Mo", "Mo", "Mo", "Mo", "Mo", "B", "B", "B", "B", "B", "B", "Mo", "Mo", "Mo", "Mo", "Mo", "Mo", "Mo", "Mo", "Mo", "Mo", "Mo", "Mo", "B", "B", "B", "B", "B", "B", "Mo", "Mo", "Mo", "Mo", "Mo", "Mo", "Mo", "Mo", "Mo"], "cartesian_positions_angstrom": [[-5.878, -1.497, -14.751], [-4.284, 2.997, -14.707], [-1.214, -0.634, -14.693], [-6.726, 2.794, -14.178], [-6.406, -3.877, -14.188], [-3.632, -0.851, -14.146], [-4.894, 0.61, -14.159], [-2.084, 3.693, -14.058], [-3.339, 5.095, -14.039], [-2.67, 1.203, -13.476], [-4.212, -3.148, -13.474], [-7.336, 0.424, -13.384], [-5.256, 2.246, -12.432], [-0.706, 2.878, -12.421], [-2.378, -1.526, -12.22], [-4.902, -0.427, -12.225], [-0.064, 0.266, -12.199], [-3.136, 3.898, -12.049], [-4.827, -2.671, -11.436], [-4.62, 2.728, -10.383], [-3.132, -0.119, -10.324], [-3.156, 5.384, -10.344], [-1.597, 2.8, -10.327], [-6.096, 0.001, -10.186], [-0.027, 0.031, -10.14], [-4.659, -2.729, -9.982], [-3.096, 1.728, -9.832], [-1.492, 4.571, -9.718], [-6.193, 1.802, -9.713], [-1.561, -0.905, -9.65], [-6.299, -3.549, -9.632], [-4.642, 4.452, -9.601], [-4.633, -0.903, -9.514], [-3.106, 1.776, -7.855], [-1.56, 4.509, -7.793], [-6.2, 1.808, -7.784], [-1.559, -0.911, -7.757], [-6.249, -3.573, -7.732], [-4.641, 4.46, -7.726], [-4.644, -0.899, -7.659], [-1.584, 2.707, -7.196], [0.002, 0.003, -7.19], [-4.642, 2.663, -7.179], [-6.217, 0.015, -7.173], [-3.101, 5.377, -7.153], [-3.089, 0.013, -7.157], [-4.666, -2.711, -7.151], [-4.66, -2.7, -5.257], [-6.219, 0.003, -5.27], [-3.095, 0.01, -5.262], [-4.653, 2.679, -5.276], [0.002, -0.002, -5.28], [-1.567, 2.698, -5.284], [-3.107, 5.381, -5.261], [-6.221, -3.587, -4.689], [-1.554, 4.485, -4.678], [-4.658, -0.896, -4.691], [-6.213, 1.794, -4.682], [-1.548, -0.894, -4.678], [-3.104, 1.796, -4.672], [-4.659, 4.476, -4.68], [-6.212, -3.586, -2.781], [-1.553, 4.483, -2.781], [-4.659, -0.897, -2.781], [-6.212, 1.793, -2.781], [-1.553, -0.897, -2.781], [-3.106, 1.793, -2.781], [-4.659, 4.483, -2.781], [-4.659, -2.69, -2.193], [-6.212, 0.0, -2.193], [-3.106, 0.0, -2.193], [-4.659, 2.69, -2.193], [0.0, 0.0, -2.193], [-1.553, 2.69, -2.193], [-3.106, 5.38, -2.193], [-4.659, -2.69, -0.294], [-6.212, 0.0, -0.294], [-3.106, 0.0, -0.294], [-4.659, 2.69, -0.294], [0.0, 0.0, -0.294], [-1.553, 2.69, -0.294], [-3.106, 5.38, -0.294], [-6.212, -3.586, 0.294], [-1.553, 4.483, 0.294], [-4.659, -0.897, 0.294], [-6.212, 1.793, 0.294], [-1.553, -0.897, 0.294], [-3.106, 1.793, 0.294], [-4.659, 4.483, 0.294], [-6.212, -3.586, 2.193], [-1.553, 4.483, 2.193], [-4.659, -0.897, 2.193], [-6.212, 1.793, 2.193], [-1.553, -0.897, 2.193], [-3.106, 1.793, 2.193], [-4.659, 4.483, 2.193], [-4.659, -2.69, 2.781], [-6.212, 0.0, 2.781], [-3.106, 0.0, 2.781], [-4.659, 2.69, 2.781], [0.0, 0.0, 2.781], [-1.553, 2.69, 2.781], [-3.106, 5.38, 2.781], [-4.653, -2.691, 4.682], [-6.21, 0.001, 4.682], [-3.104, 0.005, 4.681], [-4.654, 2.692, 4.682], [0.004, -0.0, 4.68], [-1.553, 2.69, 4.686], [-3.109, 5.378, 4.679], [-6.207, -3.585, 5.264], [-1.556, 4.488, 5.266], [-4.654, -0.897, 5.267], [-6.203, 1.797, 5.268], [-1.552, -0.898, 5.262], [-3.108, 1.795, 5.279], [-4.656, 4.48, 5.282], [-1.55, -0.899, 7.153], [-6.204, -3.583, 7.16], [-1.559, 4.493, 7.164], [-4.649, -0.897, 7.165], [-6.196, 1.801, 7.167], [-3.11, 1.795, 7.192], [-4.653, 4.475, 7.197], [-1.542, 2.7, 7.738], [-1.551, 8.065, 7.735], [-6.208, 0.002, 7.736], [-3.091, -0.01, 7.763], [-3.105, 5.393, 7.778], [-4.657, -2.684, 7.763], [-4.659, 2.688, 7.806], [-1.551, 8.057, 9.612], [-1.524, 2.696, 9.629], [-6.217, 0.002, 9.615], [-3.07, -0.019, 9.665], [-3.114, 5.41, 9.691], [-4.653, -2.673, 9.672], [-4.655, 2.686, 9.76], [-6.199, -3.637, 10.235], [-3.019, 1.765, 10.251], [-1.572, 4.497, 10.28], [-4.645, -0.842, 10.293], [-6.282, 1.749, 10.291], [-4.656, 4.542, 10.32], [-1.514, -0.874, 10.361], [-4.609, 2.567, 12.164], [-6.188, -1.87, 12.285], [-0.983, -0.531, 12.534], [-2.412, 3.314, 12.58], [-0.416, 1.159, 12.573], [-6.975, 2.451, 12.616], [-5.141, 0.262, 12.576], [-3.639, 4.566, 12.623], [-4.078, -1.157, 12.626], [-1.505, 5.506, 13.051], [-2.851, 0.801, 13.066], [-4.402, -3.484, 13.153], [-2.446, -1.799, 14.232], [-0.921, 2.687, 14.44], [-5.567, 1.751, 14.459], [-0.325, 0.045, 14.625], [-3.455, 3.575, 14.624], [-5.022, -0.849, 14.615], [-4.521, -3.607, 15.761], [-2.981, 0.881, 15.737], [-1.45, 5.358, 15.728], [-2.044, 2.987, 16.432], [-6.701, 2.079, 16.434], [-3.57, -1.501, 16.339], [-0.774, 1.527, 16.44], [-5.434, 0.614, 16.451], [-3.87, 5.142, 16.354], [-6.031, -1.753, 17.036], [-4.482, 2.728, 17.046], [-1.381, -0.858, 17.009], [-2.488, 4.48, 18.257], [-5.585, -4.512, 18.256], [-4.024, -0.036, 18.248], [-1.923, 1.813, 18.428], [-6.591, 0.908, 18.424], [-3.475, -2.665, 18.389], [-4.6, 2.624, 19.676], [-1.504, -0.95, 19.669], [-6.16, -1.856, 19.664], [-0.522, 1.14, 20.261], [-5.18, 0.255, 20.25], [-3.654, 4.759, 20.269], [-7.04, 2.401, 20.277], [-3.907, -1.199, 20.264], [-2.39, 3.311, 20.268], [-4.503, -3.553, 20.827], [-2.952, 0.925, 20.858], [-1.408, 5.416, 20.846], [-0.971, 2.645, 22.054], [-5.626, 1.745, 22.084], [-2.522, -1.83, 22.155], [-0.437, -0.007, 22.301], [-5.063, -0.906, 22.255], [-3.53, 3.578, 22.298]]}}], "notes_on_the_results": {"notes": ["the search could add or remove atoms at the chemical potentials given, as if from a reservoir, and the interface energy includes what that gained; had the two crystals been their only source, with pure elements left over, the same cells would give 3.15 J/m², or less if those elements reacted in turn"]}, "run_times": ["structure search with the learned potential PET-MAD, 5 runs (132 to 256 atoms): 747 to 1,618 s each on 16 vCPUs (AMD EPYC).", "r²SCAN relaxation in our DFT code, 4 runs (132 to 256 atoms): 215 to 570 s each on 16 vCPUs (AMD EPYC).", "r²SCAN single point in our DFT code (200 atoms): 1,575 s on 16 vCPUs (AMD EPYC).", "r²SCAN single point in our DFT code, 3 runs (132 to 256 atoms): 94 to 338 s each on 16 vCPUs (AMD EPYC)."]}